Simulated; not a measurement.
{"formula": "YScSbTe", "space_group": "R3m", "property": "plasma frequency and Fermi velocity", "method": {"name": "r²SCAN+rVV10", "program": "The DFT code and BoltzTraP2 26.3.1", "known_error": "In our tests on 28 metals, its plasma frequencies missed the measured ones by 13% in the median and were mostly too high, most of all in the magnets Fe and FeSn, at 1.7 and 2.6 times the measured."}, "notes": ["BoltzTraP2 interpolated the bands from 213 irreducible k-points. The sums over the Fermi surface are at 300 K, without spin–orbit coupling. The plasma frequency is Drude's, unscreened. All electrons are taken to have one mean free path λ, which isn't calculated. Correlations that make electrons heavier are left out.", "These are the figures of the magnetic order that is given, and can change much with that order."], "caution": "The crystal's structure or ground state is in some doubt; see the notes after the results.", "structure": {"cell": {"a": 4.164, "c": 21.929}, "sites": [["Y", "3a", 0, 0, 0], ["Sc", "3a", 0, 0, 0.1771], ["Sb", "3a", 0, 0, 0.5811], ["Te", "3a", 0, 0, 0.7605]], "relaxed_in": "r²SCAN+rVV10", "starting_structure": "a calculated one from the Alexandria database"}, "values": {"plasma_frequency_eV": 2.51, "rms_fermi_velocity_1e5_m_per_s": 3.59, "resistivity_times_mean_free_path_1e-16_ohm_m2": 29.9, "lowest_plasma_frequency_eV": 1.73, "highest_plasma_frequency_eV": 2.82, "resistivity_times_mean_free_path_along_best_axis_1e-16_ohm_m2": 24.1, "resistivity_times_mean_free_path_along_worst_axis_1e-16_ohm_m2": 56.9, "spin_polarisation_of_current_percent": -3}, "ground_state": {"method": "r²SCAN+rVV10", "program": "dft", "energy_above_hull_meV_per_atom": 69, "magnetic_order": "ferromagnetic", "kind_of_order_is_decided_in_this_method": false}, "notes_on_the_results": {"notes": ["The plasma frequency is 2.82 eV in the ab plane and 1.73 along c, with a root mean square of 2.51.", "The resistivity times λ is 24.1 × 10⁻¹⁶ Ω m² in the ab plane and 56.9 along c, with a harmonic mean of 29.9.", "The mean plasma frequency is 1.74 eV for the majority spin and 1.80 eV for the minority spin, which add in squares. In these sums the two spins have 0.28 and 0.23 states per eV and atom, with root-mean-square velocities of 3.35 and 3.87 × 10⁵ m/s. With one relaxation time, the current's spin polarisation is 3%, in favour of the minority spin.", "The remaining notes are on the crystal's structure and ground state.", "The magnetic order is undecided, since the lowest states are too close to rank with confidence. DFT often gives a metal weak moments that the real one lacks, so this one's may not be real."]}, "run_times": {"this_property": ["r²SCAN+rVV10 single point with band energies, 3 runs (4 atoms, 2,048 k-points, spin-polarised): from 24 s (bands at 213 k-points) to 32 s (bands at 320 k-points) on 16 vCPUs (AMD EPYC), summing to 81 s.", "BoltzTraP2, band interpolation and Boltzmann transport, 2 runs (4 atoms, 3 bands): 3 s (98 irreducible k-points) and 3 s (213 irreducible k-points) on 4 vCPUs (AMD EPYC).", "Together these used 22 vCPU-minutes."]}}